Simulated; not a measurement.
{"formula": "MgTi2O2(PO4)2", "space_group": "P2_1/c", "property": "point defect", "of": {"defect": "interstitial O"}, "method": {"name": "HSE06 supercell at one k-point, with the atoms held where r²SCAN left them after a search in PBEsol, and corrected for its size", "program": "VASP 6.6.1, with our DFT code for the band gap and the permittivities, and pydefect 0.10.1 for the correction", "known_error": "This sort of defect wasn't checked systematically, but donors' levels deeper than 0.1 eV were 0.3 eV from measured ones on average, and anion vacancies' 0.5 eV."}, "notes": ["Charges from +2 to −2 were calculated, in a supercell of 90 atoms whose images lie 10.4 Å apart. There, at one mean-value k-point, away from Γ, VASP relaxed 18 defect structures with PBEsol, and then, with r²SCAN, the best at each charge that the defect held. A relaxation stops, often at its first step in the second functional, once it is predicted to gain under 4 meV more in the first or 8 meV in the second, and that gain is counted. One that runs out of steps may have up to 50 meV left. The size correction (after Kumagai and Oba) uses a static permittivity of 8.9 to 14.2 by axis.", "Each charge's spin was chosen at a k-point that splits degenerate levels, and in PBEsol unless another came close there, so a higher one may be the true one. Only its likeliest places were calculated, so a lower one may have been missed. Only the nearest neighbours are listed, so longer bonds may be left out.", "The remaining notes are on the crystal's structure and ground state.", "In a wide-gap oxide of Ti, V, Nb, Ta, Mo or W, the gap in r²SCAN is typically 0 to 15% below the measured edge of absorption, by our tests."], "caution": "Some of these results are doubtful; see the notes after them.", "values": {"host_band_gap_eV": 5.07, "stable_charges": [2, 1, 0, -2], "transition_levels": [{"charges": "+2/+1", "above_valence_band_eV": 1.12, "below_conduction_band_eV": 3.95}, {"charges": "+1/0", "above_valence_band_eV": 1.97, "below_conduction_band_eV": 3.1}, {"charges": "0/-2", "above_valence_band_eV": 3.25, "below_conduction_band_eV": 1.81}]}, "structure": {"cell": {"a": 7.36, "b": 7.404, "c": 7.323, "beta": 119.47}, "sites": [["Mg", "2a", 0, 0, 0], ["Ti", "4e", 0.2665, 0.2225, 0.793], ["P", "4e", 0.2444, 0.6216, 0.9947], ["O", "4e", 0.0593, 0.7481, 0.4134], ["O", "4e", 0.2139, 0.0034, 0.3136], ["O", "4e", 0.2313, 0.1607, 1.0015], ["O", "4e", 0.2592, 0.5083, 0.1768], ["O", "4e", 0.443, 0.7336, 0.0716]], "relaxed_in": "r²SCAN", "starting_structure": "a calculated one from the Materials Project"}, "ground_state": {"method": "r²SCAN", "program": "our DFT code", "energy_above_hull_meV_per_atom": 0, "magnetic_order": "none"}, "notes_on_the_results": {"notes": ["VASP then ran HSE06 on five of the defect's structures and on the perfect cell, with the atoms held. Those are the states that were stable in r²SCAN or might become so, and the hybrid hasn't tested any other charge. The valence-band top is the perfect cell's highest level, moved by r²SCAN's step from its k-point to the true top, and the gap of 5.1 eV is HSE06's by our DFT code.", "As the Fermi level rises through the gap, the defect's charge goes from +2 to +1, then 0, then −2. (+2/+1) lies 1.12 eV above the valence-band top and 3.95 eV below the conduction-band bottom. (+1/0) lies 1.97 eV above the valence-band top and 3.10 eV below the conduction-band bottom. (0/−2) lies 3.25 eV above the valence-band top and 1.81 eV below the conduction-band bottom. It takes more than one electron at once (negative U), and there the charge −1 lies 0.93 eV higher.", "Counting from the valence-band top, the study from r²SCAN's energies, in the same gap, has (+2/+1) at 1.05 eV; (+1/0) at 1.96 eV; (0/−2) at 3.19 eV.", "At a charge of −2, it has 2 Ti at 1.71 to 1.95 Å, and one Ti atom has moved 0.8 Å towards it. At a charge of 0, it has 1 O at 1.45 Å. At a charge of +1, with one unpaired electron and 68% of the atoms' spin on one O, it has 1 O at 1.36 Å. At a charge of +2, with two unpaired electrons and 92% of the atoms' spin on two O, it has 1 O at 1.23 Å.", "At a charge of +1, HSE06 leaves a force of 1.7 eV/Å, net of any in the perfect cell, on an atom, so that state might gain up to some tenths of an eV by relaxing.", "In the study in r²SCAN, the last hole at a charge of +2 is bound hardly more deeply, if at all, than one that traps itself in the perfect crystal, which gains 0.94 eV with its self-interaction avoided. So it may belong or pass to the host, and that charge may not be stable. In such a compound of Ti, HSE06's gap may be too wide as well as too narrow, and the levels' depths err with it."]}, "run_times": {"this_property": ["Our DFT code, r²SCAN single point (30 atoms, 36 k-points): 15 s on 4 vCPUs (AMD EPYC).", "Our DFT code, HSE06 single point with band energies (30 atoms, 20 k-points, bands at 3 k-points): 1.8 min on 16 vCPUs (AMD EPYC).", "Our DFT code, r²SCAN single point with band energies (30 atoms, 64 k-points, bands at 4 k-points): 7 s on 16 vCPUs (AMD EPYC).", "Our DFT code, r²SCAN DFPT Γ-point phonons, permittivity and Born charges with their ground state (30 atoms, 36 k-points, further k-points of its own for the field's response): 82 s on 16 vCPUs (AMD EPYC).", "pydefect, finite-size charge corrections, 21 runs: 2 to 4 s each on 4 vCPUs (AMD EPYC), summing to 51 s.", "Its runs, timed or not, include those on the perfect crystal, and the semilocal search for the defect's structures."]}}